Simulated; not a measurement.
{"formula": "LiMg4V3O12", "space_group": "I-42d", "property": "electric field gradients and quadrupole couplings", "method": {"name": "r²SCAN", "program": "dft", "known_error": "In our tests on 74 crystals, 83 quadrupole couplings of various elements lay typically 10% from the measured ones, and within 25% four times in five, though small ones can be far off."}, "notes": ["The gradients are for atoms at rest. Vzz is the tensor's principal value of largest size. A coupling is the size of eQVzz/h, for the isotope's tabulated quadrupole moment Q (Stone, IAEA, INDC(NDS)-0833, 2021). A site's number counts its element's sites in the structure's order.", "The remaining notes are on the crystal's structure and ground state.", "In a chromate or an alkali metal's vanadate, the gap in r²SCAN can be too wide, as four were by 15 to 23% in our tests."], "caution": "Some of these results are doubtful; see the notes after them.", "values": {"sites": {"Li": {"Vzz_1e21_V_per_m2": 0.086, "asymmetry": 0.0, "isotope": "7Li", "quadrupole_coupling_size_MHz": 0.084, "highest_NQR_line_MHz": 0.042}, "Mg1": {"Vzz_1e21_V_per_m2": -0.71, "asymmetry": 0.09, "isotope": "25Mg", "quadrupole_coupling_size_MHz": 3.4, "highest_NQR_line_MHz": 1.02}, "Mg2": {"Vzz_1e21_V_per_m2": 0.4, "asymmetry": 0.52, "isotope": "25Mg", "quadrupole_coupling_size_MHz": 1.92, "highest_NQR_line_MHz": 0.55}, "V1": {"Vzz_1e21_V_per_m2": 6.73, "asymmetry": 0.0, "Vzz_axis": "along c", "isotope": "51V", "quadrupole_coupling_size_MHz": 8.46, "highest_NQR_line_MHz": 1.81}, "V2": {"Vzz_1e21_V_per_m2": -6.76, "asymmetry": 0.47, "Vzz_axis": "at 32° to its shortest bond (to O)", "isotope": "51V", "quadrupole_coupling_size_MHz": 8.5, "highest_NQR_line_MHz": 1.78}, "O1": {"Vzz_1e21_V_per_m2": 2.42, "asymmetry": 0.89, "isotope": "17O", "quadrupole_coupling_size_MHz": 1.5, "highest_NQR_line_MHz": 0.403}, "O2": {"Vzz_1e21_V_per_m2": 2.6, "asymmetry": 0.63, "isotope": "17O", "quadrupole_coupling_size_MHz": 1.61, "highest_NQR_line_MHz": 0.452}, "O3": {"Vzz_1e21_V_per_m2": 2.95, "asymmetry": 0.41, "isotope": "17O", "quadrupole_coupling_size_MHz": 1.83, "highest_NQR_line_MHz": 0.531}}}, "structure": {"cell": {"a": 6.856, "c": 18.85}, "sites": [["Li", "4a", 0, 0, 0], ["Mg", "8c", 0, 0, 0.275], ["Mg", "8d", 0.2572, 0.25, 0.125], ["V", "4b", 0, 0, 0.5], ["V", "8d", 0.851, 0.25, 0.125], ["O", "16e", 0.0103, 0.2117, 0.1942], ["O", "16e", 0.042, 0.2284, 0.3517], ["O", "16e", 0.0524, 0.2093, 0.5455]], "relaxed_in": "r²SCAN", "starting_structure": "a measured one from the Crystallography Open Database"}, "ground_state": {"method": "r²SCAN", "program": "dft", "energy_above_hull_meV_per_atom": 5, "magnetic_order": "none"}, "notes_on_the_results": {"notes": ["By Löwdin's projections, V1's d orbitals hold 3.24 electrons, and dxy + dx²−y² − (dxz + dyz)/2 − dz² is +0.08, with z along the axis of Vzz; V2's d orbitals hold 3.26 electrons, and dxy + dx²−y² − (dxz + dyz)/2 − dz² is −0.09, with z along the axis of Vzz. These counts move charge from anions to cations, so they compare only between sites with like neighbours, and to about 0.03 electron. A positive imbalance makes Vzz more positive, but uneven p orbitals, which aren't counted, often outweigh it.", "Where the asymmetry is near 1, Vzz's sign and axis say little."]}, "run_times": {"this_property": ["r²SCAN single point with electric field gradients (40 atoms, 100 k-points): 20 s on 16 vCPUs (AMD EPYC).", "r²SCAN single point (40 atoms, 100 k-points): 21 s on 16 vCPUs (AMD EPYC).", "Together these used 11 vCPU-minutes."]}}